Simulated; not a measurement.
{"formula": "Cr3Sb(PO4)6", "space_group": "P1", "property": "relaxed structure and formation energy", "method": {"name": "r²SCAN+U (U = 1 eV on Cr)", "program": "dft", "known_error": "On oxides and halides with a U in our tests, it missed measured formation enthalpies by 0.03 eV per atom and volumes by 1% on average. Its competing phases and elements may have used any of our builds. Put on one zero, their energies agreed within 0.13 meV per atom in nine of ten, but about one magnetic run in fifty ended in another state."}, "notes": ["A learned potential took the relaxation's first steps, and DFT finished it. No distortion of lower symmetry was looked for, except any that an order of spins or orbitals brings, so the crystal may be unstable against one.", "The values with spin–orbit coupling rest on a further run, with no atom moved and the spins started along c. All the others leave it out.", "The hull is built from a list of measured and predicted phases of these elements, in the same method. Most of those were relaxed by a learned potential and then loosely by DFT, which in a few left the potential's cell as it was.", "The energies of the metals with a U, and of O₂, F₂ and Cl₂, each have a shift that is fitted to measured formation enthalpies.", "A label such as Cr1 counts that element's sites, in the structure's order.", "The formation energy is relative to Cr's fitted energy, rhombohedral Sb, black P (measured enthalpies usually start from red P or else from white P, which lies higher) and O₂'s fitted energy.", "r²SCAN+U can choose the wrong magnetic order, or give one to a crystal that really has none.", "With a U, an order of the d orbitals can distort a crystal far more than it really does."], "caution": "Some of these results are doubtful; see the notes after them.", "structure": {"cell": {"a": 8.202, "b": 8.21, "c": 8.653, "alpha": 61.77, "beta": 61.89, "gamma": 60.07}, "sites": [["Cr", "1a", 0, 0, 0], ["Cr", "1a", 0.213, 0.2155, 0.3613], ["Cr", "1a", 0.4929, 0.4958, 0.5169], ["Sb", "1a", 0.7094, 0.7089, 0.8754], ["P", "1a", 0.1113, 0.3819, 0.6902], ["P", "1a", 0.3198, 0.8935, 0.1872], ["P", "1a", 0.3801, 0.8196, 0.6893], ["P", "1a", 0.6032, 0.3166, 0.1926], ["P", "1a", 0.8191, 0.1121, 0.6883], ["P", "1a", 0.8899, 0.6037, 0.1904], ["O", "1a", 0.0914, 0.4556, 0.217], ["O", "1a", 0.1281, 0.1895, 0.8488], ["O", "1a", 0.1663, 0.3512, 0.5097], ["O", "1a", 0.1789, 0.874, 0.1336], ["O", "1a", 0.1882, 0.832, 0.8465], ["O", "1a", 0.24, 0.0936, 0.2121], ["O", "1a", 0.2515, 0.467, 0.6683], ["O", "1a", 0.3481, 0.7322, 0.3656], ["O", "1a", 0.3477, 0.9805, 0.5087], ["O", "1a", 0.4564, 0.2414, 0.2101], ["O", "1a", 0.4686, 0.6166, 0.6645], ["O", "1a", 0.5203, 0.8821, 0.0295], ["O", "1a", 0.5356, 0.8455, 0.7213], ["O", "1a", 0.55, 0.3512, 0.3724], ["O", "1a", 0.5741, 0.517, 0.034], ["O", "1a", 0.6144, 0.2491, 0.6751], ["O", "1a", 0.7291, 0.5499, 0.3651], ["O", "1a", 0.8126, 0.1703, 0.1507], ["O", "1a", 0.8447, 0.1287, 0.8449], ["O", "1a", 0.8478, 0.8972, 0.7221], ["O", "1a", 0.871, 0.813, 0.1493], ["O", "1a", 0.8853, 0.5743, 0.0284], ["O", "1a", 0.8976, 0.5376, 0.7211], ["O", "1a", 0.9768, 0.1652, 0.5069]], "relaxed_in": "r²SCAN+U (U = 1 eV on Cr)", "before_relaxation": {"source": "a calculated one from the Materials Project", "space_group": "R3", "cell": {"a": 8.586, "c": 21.874}, "sites": [["Cr", "3a", 0, 0, 0], ["Cr", "3a", 0, 0, 0.213], ["Cr", "3a", 0, 0, 0.499], ["Sb", "3a", 0, 0, 0.714], ["P", "9b", 0.0005, 0.2879, 0.6055], ["P", "9b", 0.0025, 0.7182, 0.107], ["O", "9b", 0.0247, 0.1914, 0.2662], ["O", "9b", 0.0264, 0.8265, 0.0487], ["O", "9b", 0.0295, 0.1996, 0.5494], ["O", "9b", 0.0301, 0.8361, 0.77], ["O", "9b", 0.1595, 0.4562, 0.3319], ["O", "9b", 0.1627, 0.6947, 0.8313], ["O", "9b", 0.1672, 0.4754, 0.6123], ["O", "9b", 0.1682, 0.6964, 0.1135]]}}, "values": {"formation_energy_eV_per_atom": -2.18, "energy_above_hull_meV_per_atom": 48, "band_gap_eV": 0.27, "gap_is_direct": true, "least_direct_gap_eV": 0.27, "density_g_per_cm3": 3.33, "volume_Å3_per_atom": 12.45, "magnetic_order": "ferromagnetic", "kind_of_order_is_decided_in_this_method": true, "net_moment_μB_per_formula_unit": 5.0, "formation_energy_with_spin_orbit_eV_per_atom": -2.179, "band_gap_with_spin_orbit_eV": 0.27, "dimensions_of_bonding": 3, "is_polar": true, "nearest_neighbours_Å": {"P–O": 1.51, "Cr–O": 1.82, "Sb–O": 1.95}, "neighbours": {"Cr1 and Cr3": "6 O at 1.85 to 1.93 Å [CrO₆ octahedron, angles 86 to 95°]", "Cr2": "6 O at 1.82 to 1.88 Å [CrO₆ octahedron, angles 86 to 94°]", "Sb": "6 O (1 at 1.95, 4 at 1.96 and 1 at 1.97 Å) [SbO₆ octahedron]", "P1, P2, P3, P4, P5 and P6": "4 O at 1.51 to 1.56 Å", "O1, O2, O3, O4, O5, O6, O7, O8, O9, O10, O11, O14, O16, O17, O18, O19, O21 and O24": "1 P at 1.51 to 1.54 Å and 1 Cr at 1.82 to 1.93 Å (P–O–Cr 139 to 159°)", "O12, O13, O15, O20, O22 and O23": "1 P at 1.55 to 1.56 Å and 1 Sb at 1.95 to 1.97 Å (P–O–Sb 136 to 141°)"}, "lowest_mixture_of_other_formulas": [{"formula": "Cr2P4O13", "space_group": "P2_1/c", "share_of_atoms": 0.372, "formation_energy_eV_per_atom": -2.445, "structure_is_from": "the Materials Project"}, {"formula": "CrSb3(PO4)6", "space_group": "R3", "share_of_atoms": 0.333, "formation_energy_eV_per_atom": -2.208, "structure_is_from": "Alexandria"}, {"formula": "CrPO4", "space_group": "Imma", "share_of_atoms": 0.235, "formation_energy_eV_per_atom": -2.47, "structure_is_from": "the Materials Project"}, {"formula": "O2", "share_of_atoms": 0.059}], "energy_above_that_mixture_meV_per_atom": 48}, "notes_on_the_results": {"notes": ["The crystal's relaxation moved far from the starting structure.", "The crystal's relaxation began in space group R3 with 34 atoms in the primitive cell, and didn't keep that symmetry.", "Through its 6 O, each Cr shares corners with 6 P. Through its 6 O, Sb shares corners with 6 P. Through its 4 O, each P shares corners with 3 Cr and 1 Sb.", "No other structure of this formula was found to lie lower.", "Occupations of the d shells' natural orbitals, out of 1 for each spin, with U = 1 eV on Cr: Cr1, majority 0.96, 0.95, 0.44, 0.37, 0.34 and minority 0.30, 0.29, 0.18, 0.13 × 2; Cr2, majority 0.94, 0.65, 0.59, 0.38, 0.36 and minority 0.32 × 2, 0.20 × 2, 0.16; Cr3, majority 0.93, 0.90, 0.48, 0.37, 0.33 and minority 0.31, 0.29, 0.19, 0.15 × 2.", "The electrons with a U may settle in several states, and this is the lowest that a search found in this cell. The orbitals with a U have less symmetry than the starting structure, and the atoms were free to follow.", "The band gap is direct, at the zone-boundary point k = (0, 0, 0.5). Both edges of the gap belong to the majority spin. The valence bands are as high at a point near k = (0.05, −0.1, 0.33), to within 0.01 eV. Here k is in the reciprocal axes of the conventional cell.", "Spin–orbit coupling changes the gap by at most a third, and on average narrows the direct gaps by under a third of the least one, so the bands are taken not to be inverted by it.", "In our tests on oxides of tetravalent or pentavalent Cr, so narrow a gap in r²SCAN with a U was typically a quarter of HSE06's. So it may be several times too narrow, though the only one that we could set against measurement was too wide."]}, "run_times": {"relaxation_and_ground_state": ["The learned potential PET-OMat, first guess at the structure, which DFT may not use (34 atoms): 15 s on 4 vCPUs (AMD EPYC).", "r²SCAN+U single point, 65 runs: from 17 s (34 atoms, 3×3×3 k-mesh, spin-polarised) to 4.1 min (68 atoms, 60 k-points, spin-polarised) on 16 vCPUs (AMD EPYC), summing to 54 min.", "r²SCAN+U search for the lowest filling of the orbitals, 3 runs (34 atoms, spin-polarised, light settings): from 64 s (8 k-points) to 8.4 min (9 k-points) on 4 vCPUs (AMD EPYC), summing to 15 min.", "r²SCAN+U relaxation, 10 runs (spin-polarised): from 1.9 min (34 atoms, 120 k-points, 2 steps) to 11 min (68 atoms, 24 k-points, 25 steps) on 16 vCPUs (AMD EPYC), summing to 49 min.", "r²SCAN+U single point with band energies, 3 runs (34 atoms, spin-polarised): from 25 s (3×3×3 k-mesh, bands at 20 k-points) to 4.1 min (120 k-points, bands at 200 k-points) on 16 vCPUs (AMD EPYC), summing to 6.3 min.", "r²SCAN+U+SOC single point with band energies, 2 runs (34 atoms, 3×3×3 k-mesh): 90 s (with a search for the band edges over many further k-points) and 98 s (bands at 20 k-points) on 16 vCPUs (AMD EPYC).", "Together these used 31 vCPU-hours."]}}